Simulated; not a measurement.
{"formula": "Bi2CoTiO6", "space_group": "R3", "property": "electric field gradients and quadrupole couplings", "method": {"name": "r²SCAN+U (U = 2.3 eV on Co and 1.4 eV on Ti)", "program": "dft", "known_error": "In our tests on 74 crystals, none a known magnet or with a U, 83 quadrupole couplings lay typically 10% from the measured ones, but small ones can be far off, and in four salts with nearly degenerate d orbitals Fe's Mössbauer splittings were mostly 1.6 to 3 times too large."}, "notes": ["The gradients are for atoms at rest. Vzz is the tensor's principal value of largest size. A coupling is the size of eQVzz/h, for the isotope's tabulated quadrupole moment Q (Stone, IAEA, INDC(NDS)-0833, 2021, and for Bi arXiv:2503.19488). A site's number counts its element's sites in the structure's order. The gradients are calculated with harder PAW data than usual, which can change the gradients at elements other than Bi by about a tenth.", "Spin–orbit coupling is left out, which can move the gradients at and beside Bi. In our tests it moved some heavy elements' by next to nothing, and Bi's in Bi₂Se₃ by over half.", "The gradients are those of the magnetic state, whose order, uneven filling of the orbitals or slight distortion can give a site a gradient or an asymmetry that the structure's symmetry forbids. Where it makes a site's atoms differ, the largest is given. An NQR line leaves out the hyperfine field of that order, which would split it.", "The remaining notes are on the crystal's structure and ground state.", "In our tests on oxides, the gap in r²SCAN with a U missed measured ones by 0.5 eV on average, and was about as often too wide as too narrow.", "With spin–orbit coupling a gap in r²SCAN+U is usually too narrow, so it needn't be nearer the real one than the gap without.", "r²SCAN+U can choose the wrong magnetic order, or give one to a crystal that really has none."], "caution": "Some of these results are doubtful; see the notes after them.", "values": {"sites": {"Bi1": {"Vzz_1e21_V_per_m2": -46.2, "asymmetry": 0.0, "Vzz_axis": "along c", "isotope": "209Bi", "quadrupole_coupling_size_MHz": 472, "highest_NQR_line_MHz": 78.6}, "Bi2": {"Vzz_1e21_V_per_m2": -9.21, "asymmetry": 0.0, "Vzz_axis": "along c", "isotope": "209Bi", "quadrupole_coupling_size_MHz": 94.0, "highest_NQR_line_MHz": 15.7}, "Co": {"Vzz_1e21_V_per_m2": 9.55, "asymmetry": 0.0, "isotope": "59Co", "quadrupole_coupling_size_MHz": 97.0, "highest_NQR_line_MHz": 20.8}, "Ti": {"Vzz_1e21_V_per_m2": 2.64, "asymmetry": 0.0, "isotope": "49Ti", "quadrupole_coupling_size_MHz": 15.7, "highest_NQR_line_MHz": 3.37}, "O1": {"Vzz_1e21_V_per_m2": -3.08, "asymmetry": 0.84, "isotope": "17O", "quadrupole_coupling_size_MHz": 1.91, "highest_NQR_line_MHz": 0.517}, "O2": {"Vzz_1e21_V_per_m2": 2.43, "asymmetry": 0.61, "isotope": "17O", "quadrupole_coupling_size_MHz": 1.5, "highest_NQR_line_MHz": 0.424}}}, "structure": {"cell": {"a": 5.615, "c": 13.967}, "sites": [["Bi", "3a", 0, 0, 0], ["Bi", "3a", 0, 0, 0.4952], ["Co", "3a", 0, 0, 0.7211], ["Ti", "3a", 0, 0, 0.2188], ["O", "9b", 0.1006, 0.7342, 0.7835], ["O", "9b", 0.1029, 0.337, 0.2808]], "relaxed_in": "r²SCAN+U (U = 2.3 eV on Co and 1.4 eV on Ti)", "starting_structure": "a calculated one from the Alexandria database"}, "ground_state": {"method": "r²SCAN+U", "program": "dft", "energy_above_hull_meV_per_atom": 22, "magnetic_order": "antiferromagnetic"}, "notes_on_the_results": {"notes": ["By Löwdin's projections, Bi1's p orbital along the axis of Vzz holds 0.63 electrons, and the two across it 0.52 each on average; Bi2's p orbital along the axis of Vzz holds 0.56 electrons, and the two across it 0.53 each on average. These counts move charge from anions to cations, so they compare only between sites with like neighbours, and to about 0.03 electron. In our tests an imbalance of under 0.2 electron followed the gradient poorly.", "Where the asymmetry is near 1, Vzz's sign and axis say little.", "The remaining notes are on the crystal's structure and ground state.", "The electrons with a U may settle in several states, and this is the lowest that a search found in this cell."]}, "run_times": {"this_property": ["r²SCAN+U single point with electric field gradients (20 atoms, 196 k-points, spin-polarised, 800 eV cutoff): 90 s on 16 vCPUs (AMD EPYC).", "r²SCAN+U single point (20 atoms, 196 k-points, spin-polarised): 45 s on 16 vCPUs (AMD EPYC).", "Together these used 36 vCPU-minutes."]}}